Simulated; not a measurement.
{"formula": "Ba4Ti3O10", "space_group": "I4/mmm", "property": "refractive index and optical absorption", "method": {"name": "r²SCAN by independent particles, moved to HSE06's gap, without excitons, local fields, phonons or spin–orbit coupling", "program": "dft", "known_error": "In our tests on 54 crystals with direct gaps over 1.2 eV, it missed the refractive index measured below the gap by 3% on average, while Abbe numbers were about a quarter too high, and absorption near the edge was often only half the measured."}, "notes": ["The onsets share the error of HSE06's gap. In our tests on 25 oxides of early transition metals to which it gave 2 to 4 eV, HSE06 missed the measured gap, mostly an edge of absorption, by 0.4 eV on average, and was usually too wide.", "Coordinates of k are in the reciprocal axes of the conventional cell.", "The remaining notes are on the crystal's structure and ground state.", "The gap in r²SCAN is typically 20 to 30% too narrow, by our tests."], "structure": {"cell": {"a": 4.002, "c": 29.332}, "sites": [["Ba", "4e", 0, 0, 0.2987], ["Ba", "4e", 0, 0, 0.4325], ["Ti", "2a", 0, 0, 0], ["Ti", "4e", 0, 0, 0.1373], ["O", "4c", 0, 0.5, 0], ["O", "4e", 0, 0, 0.0679], ["O", "4e", 0, 0, 0.2033], ["O", "8g", 0, 0.5, 0.1369]], "relaxed_in": "r²SCAN", "starting_structure": "a guess, made by putting other elements into another crystal's structure, and relaxing or resizing it with learned potentials"}, "values": {"refractive_index_at_long_wavelengths": 2.21, "electronic_permittivity": 4.9, "refractive_index_at_589_nm": 2.3, "refractive_index_at_589_nm_by_polarisation": {"across c": 2.29, "along c": 2.32}, "birefringence_at_long_wavelengths": 0.031, "birefringence_at_589_nm": 0.032, "abbe_number": 19, "onset_of_direct_absorption_at_1_per_μm_eV": 3.54, "onset_above_band_gap_eV": 0.32, "onset_of_direct_absorption_at_10_per_μm_eV": 3.98, "direct_absorption_at_589_nm_per_μm": 0, "efficiency_of_an_ideal_solar_cell_0.5_μm_thick_by_direct_absorption_percent": 1.2}, "ground_state": {"method": "r²SCAN", "program": "dft", "energy_above_hull_meV_per_atom": 7, "magnetic_order": "none"}, "notes_on_the_results": {"notes": ["Every transition is moved up by 1.05 eV, which makes the least direct gap 3.34 eV, as in HSE06. The band gap in HSE06 is 3.23 eV, and without phonons nothing is absorbed between the two.", "The transition across r²SCAN's least direct gap, at the zone-boundary point k = (0, 0, 1), is weak: its Kane energy 2|p|²/m is 0.16 eV, as a mean over polarisations (0.24 across c and 0.00 along c). Several states lie at each end, and the Kane energy is summed over those at one end. The first transition at that point whose mean Kane energy is 1 eV or more lies 0.66 eV higher.", "Some polarisation reaches 1 per μm at 3.51 eV, and at 3.76 eV all of them do, a spread of 0.26 eV. By axis, it is first reached at 3.51 eV across c and 3.76 eV along c.", "Up to 10 eV, the mean ε₂, smoothed, has peaks of 7.0 at 5.7 eV and 4.7 at 8.3 eV."]}, "run_times": {"this_property": ["HSE06 single point with band energies (17 atoms, 49 k-points, bands at 3 k-points): 26 s on 16 vCPUs (AMD EPYC).", "r²SCAN single point with independent-particle optics, 2 runs (17 atoms, 81 k-points): 17 s (1 k-point for the optics, 60 empty bands) and 6.6 min (86 empty bands) on 4 vCPUs (AMD EPYC).", "Together these used 34 vCPU-minutes."]}}